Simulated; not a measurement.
{"formula": "C17H12Cl2N2O2Pb", "space_group": "P-1", "property": "spin–orbit splittings at the band edges", "method": {"name": "r²SCAN with spin–orbit coupling", "program": "dft", "known_error": "In our tests on 11 semiconductors with no atom heavier than tellurium, r²SCAN's split-off energies were typically 5% under the measured ones (in Carrier and Wei, arXiv:cond-mat/0403409), while its gaps are usually too narrow, and its spin splittings have had only one test against measurement (Sakano et al., arXiv:1205.3005)."}, "notes": ["The bands, and so the gap, were made self-consistent with spin–orbit coupling, with no atom moved.", "The crystal has an inversion, which with time reversal keeps every level twofold, so no band's spins are split.", "Coordinates of k are in the reciprocal axes of the conventional cell.", "The remaining notes are on the crystal's structure and ground state.", "The gap in r²SCAN+rVV10 is typically 20 to 30% too narrow, by our tests."], "structure": {"cell": {"a": 8.143, "b": 9.481, "c": 10.772, "alpha": 96.2, "beta": 90.82, "gamma": 93.34}, "sites": [["N", "2i", 0.0831, 0.2263, 0.3364], ["N", "2i", 0.2801, 0.1698, 0.5304], ["H", "2i", 0.0235, 0.63, 0.7643], ["H", "2i", 0.0605, 0.8701, 0.272], ["H", "2i", 0.1051, 0.0702, 0.9058], ["H", "2i", 0.1496, 0.8135, 0.9263], ["H", "2i", 0.1373, 0.4594, 0.0411], ["H", "2i", 0.1663, 0.8306, 0.4247], ["H", "2i", 0.2346, 0.6647, 0.1917], ["H", "2i", 0.259, 0.4285, 0.8305], ["H", "2i", 0.3441, 0.7874, 0.602], ["H", "2i", 0.4532, 0.8362, 0.1295], ["H", "2i", 0.4262, 0.2396, 0.684], ["H", "2i", 0.4764, 0.992, 0.7363], ["Pb", "2i", 0.2501, 0.4168, 0.4774], ["C", "2i", 0.0069, 0.7422, 0.7603], ["C", "2i", 0.0423, 0.9803, 0.2613], ["C", "2i", 0.0515, 0.9863, 0.8385], ["C", "2i", 0.0769, 0.8448, 0.8501], ["C", "2i", 0.1086, 0.0896, 0.3482], ["C", "2i", 0.2083, 0.0592, 0.4566], ["C", "2i", 0.2318, 0.5354, 1.015], ["C", "2i", 0.2274, 0.9199, 0.4817], ["C", "2i", 0.2862, 0.6506, 0.0993], ["C", "2i", 0.3004, 0.5172, 0.8977], ["C", "2i", 0.3246, 0.8948, 0.5824], ["C", "2i", 0.3722, 0.1454, 0.6287], ["C", "2i", 0.4085, 0.7462, 0.0653], ["C", "2i", 0.3989, 0.0093, 0.6574], ["C", "2i", 0.4233, 0.6124, 0.8604], ["C", "2i", 0.4766, 0.7273, 0.9475], ["C", "2i", 0.5127, 0.4158, 0.2697], ["O", "2i", 0.4344, 0.3155, 0.3157], ["O", "2i", 0.4573, 0.462, 0.6727], ["Cl", "2i", 0.0132, 0.6086, 0.3505], ["Cl", "2i", 0.3646, 0.1496, 0.0802]], "relaxed_in": "r²SCAN+rVV10", "starting_structure": "a measured one from the Crystallography Open Database"}, "values": {"r²SCAN_gap_without_the_coupling_eV": 2.68, "r²SCAN_gap_with_the_coupling_eV": 2.64, "valence_top_at": "zone-boundary point k = (0.5, 0, −0.5)", "conduction_bottom_at": "zone-boundary point k = (0.5, 0, 0)", "valence_spin_splitting_meV": 0, "valence_spin_splitting_coefficient_α_eV_Å": 0, "conduction_spin_splitting_meV": 0, "conduction_spin_splitting_coefficient_α_eV_Å": 0}, "ground_state": {"method": "r²SCAN+rVV10", "program": "dft", "energy_above_hull_meV_per_atom": 235, "magnetic_order": "none"}, "notes_on_the_results": {"notes": ["Without the coupling, neither edge is a threefold level that lies clear of the other bands, so no split-off energy is given."]}, "run_times": {"this_property": ["r²SCAN single point, 2 runs (72 atoms): 10 s (12 k-points) and 22 s (48 k-points) on 16 vCPUs (AMD EPYC).", "r²SCAN single point with band energies, 2 runs (72 atoms, 12 k-points): 32 s (bands at 45 k-points) and 44 s (bands at 83 k-points) on 16 vCPUs.", "r²SCAN+SOC single point with band energies (72 atoms, 12 k-points, with a search for the band edges over many further k-points): 42 s on 16 vCPUs (Intel Xeon).", "Together these used 40 vCPU-minutes."]}}